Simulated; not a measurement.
{"formula": "KGa3Cl8", "space_group": "C2/m", "property": "spin–orbit splittings at the band edges", "method": {"name": "r²SCAN with spin–orbit coupling", "program": "dft", "known_error": "In our tests on 11 semiconductors with no atom heavier than tellurium, r²SCAN's split-off energies were typically 5% under the measured ones (in Carrier and Wei, arXiv:cond-mat/0403409), while its gaps are usually too narrow, and its spin splittings have had only one test against measurement (Sakano et al., arXiv:1205.3005)."}, "notes": ["The bands, and so the gap, were made self-consistent with spin–orbit coupling, with no atom moved.", "The crystal has an inversion, which with time reversal keeps every level twofold, so no band's spins are split.", "Coordinates of k are in the reciprocal axes of the conventional cell.", "The remaining notes are on the crystal's structure and ground state.", "The gap of a halide in r²SCAN+rVV10 is typically 25 to 35% too narrow, by our tests."], "caution": "The crystal's structure or ground state is in some doubt; see the notes after the results.", "values": {"r²SCAN_gap_without_the_coupling_eV": 4.35, "r²SCAN_gap_with_the_coupling_eV": 4.35, "valence_top_at": "near k = (0.29, 0.35, 0.21)", "conduction_bottom_at": "near k = (0.33, 0, −0.04)", "valence_spin_splitting_meV": 0, "valence_spin_splitting_coefficient_α_eV_Å": 0, "conduction_spin_splitting_meV": 0, "conduction_spin_splitting_coefficient_α_eV_Å": 0}, "structure": {"cell": {"a": 9.857, "b": 7.133, "c": 9.919, "beta": 91.59}, "sites": [["K", "2a", 0, 0, 0], ["Ga", "2c", 0, 0, 0.5], ["Ga", "4i", 0.4263, 0, 0.7437], ["Cl", "4i", 0.3078, 0, 0.5556], ["Cl", "4i", 0.3187, 0, 0.9328], ["Cl", "8j", 0.0556, 0.2497, 0.7448]], "relaxed_in": "r²SCAN+rVV10", "starting_structure": "a calculated one from the Alexandria database"}, "ground_state": {"method": "r²SCAN+rVV10", "program": "dft", "energy_above_hull_meV_per_atom": 45, "magnetic_order": "none"}, "notes_on_the_results": {"notes": ["Without the coupling, neither edge is a threefold level that lies clear of the other bands, so no split-off energy is given.", "The remaining notes are on the crystal's structure and ground state.", "The crystal's relaxation moved far from the starting structure."]}, "run_times": {"this_property": ["r²SCAN single point, 2 runs (12 atoms): 6 s (30 k-points) and 10 s (108 k-points) on 4 vCPUs (AMD EPYC).", "r²SCAN single point with band energies (12 atoms, 30 k-points, bands at 73 k-points): 5 s on 16 vCPUs (AMD EPYC).", "r²SCAN single point with band energies (12 atoms, 30 k-points, bands at 32 k-points): 9 s on 4 vCPUs (AMD EPYC).", "r²SCAN+SOC single point with band energies (12 atoms, 30 k-points, with a search for the band edges over many further k-points): 19 s on 16 vCPUs (Intel Xeon).", "Together these used 8.1 vCPU-minutes."]}}